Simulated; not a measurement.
{"formula": "ScInW2O8", "space_group": "P-3m1", "property": "dielectric response", "method": {"name": "r²SCAN+U (U = 3 eV on W) perturbation theory, at 0 K", "program": "dft", "known_error": "In our tests against measurements, in r²SCAN without a U, electronic permittivities under 5, in transition metals' compounds, were typically 10% off (4 crystals), and static ones from 20 to 40 were 16% off (20, mostly measured at room temperature)."}, "notes": ["The indices and the reflectance, at normal incidence, hold well below the gap and above the vibrations, and the polarisability is by Clausius and Mossotti's relation. A single permittivity is a mean over directions, and the single index and the reflectance follow from the mean electronic permittivity. The principal indices are listed lowest first, and the birefringence is their spread.", "Tensors have x along a and y in the plane of a and b, and a Born tensor is that of the atom at its site's listed position, with a row for each direction of the field. An element's sites are numbered in the structure's order.", "The listed frequencies are harmonic, at Γ and transverse, with each degenerate set given once. Stability away from Γ wasn't calculated.", "The values leave out spin–orbit coupling.", "The remaining notes are on the crystal's structure and ground state.", "In our tests on oxides, the gap in r²SCAN with a U missed measured ones by 0.5 eV on average, and was about as often too wide as too narrow."], "structure": {"cell": {"a": 5.839, "c": 7.306}, "sites": [["Sc", "1a", 0, 0, 0], ["In", "1b", 0, 0, 0.5], ["W", "2d", "1/3", "2/3", 0.2492], ["O", "2d", "1/3", "2/3", 0.4872], ["O", "6i", 0.1653, 0.8347, 0.1712]], "relaxed_in": "r²SCAN+U (U = 3 eV on W)", "starting_structure": "a calculated one from the Open Quantum Materials Database"}, "values": {"static_permittivity": 24.7, "electronic_permittivity": 3.43, "ionic_permittivity": 21.3, "refractive_index": 1.85, "principal_refractive_indices": [1.801, 1.876, 1.876], "birefringence": 0.075, "reflectance_below_the_gap": 0.089, "electronic_polarisability_Å3_per_formula_unit": 23.0, "static_permittivity_tensor": [[18.3, 0, 0], [0, 18.3, 0], [0, 0, 37.6]], "electronic_permittivity_tensor": [[3.52, 0, 0], [0, 3.52, 0], [0, 0, 3.24]], "born_charges_e": [{"site": "Sc", "mean": 5.2, "tensor": [[5.19, 0, 0], [0, 5.19, 0], [0, 0, 5.21]]}, {"site": "In", "mean": 1.94, "tensor": [[1.8, 0, 0], [0, 1.8, 0], [0, 0, 2.23]]}, {"site": "W", "mean": 4.1, "tensor": [[4.47, 0, 0], [0, 4.47, 0], [0, 0, 3.36]]}, {"site": "O1", "mean": -1.3, "tensor": [[-0.83, 0, 0], [0, -0.83, 0], [0, 0, -2.22]]}, {"site": "O2", "mean": -2.12, "tensor": [[-3.2, 1.43, -1.04], [1.43, -1.55, 0.6], [-0.84, 0.48, -1.62]]}], "infrared_active_frequencies_cm-1": [25, 33, 120, 254, 259, 296, 326, 349, 796, 871, 996], "permittivity_that_each_adds": [7.02, 10.7, 0.08, 0.01, 1.58, 0.29, 0.07, 0.56, 0.81, 0.16, 0.0], "other_optical_frequencies_cm-1": [50, 51, 117, 117, 134, 318, 334, 344, 801, 929, 1012], "highest_polar_longitudinal_frequency_cm-1": 1000}, "ground_state": {"method": "r²SCAN+U", "program": "dft", "energy_above_hull_meV_per_atom": 103, "magnetic_order": "none"}, "notes_on_the_results": {"notes": ["Of the 21.3 that the ions add to the mean permittivity, 10.7 comes from the vibration at 33 cm⁻¹ (kinetic energy 80% In and 12% W) and 7.02 from that at 25 cm⁻¹ (80% In). The polar vibrations' mean frequency, weighted by what each adds and taken over inverse squares, is 32 cm⁻¹.", "The lowest optical vibration's kinetic energy is 80% In, and the highest one's 100% O.", "The structure's symmetry forbids piezoelectricity."]}, "run_times": {"this_property": ["r²SCAN+U DFPT Γ-point phonons, permittivity and Born charges with their ground state (12 atoms, 4×4×4 k-mesh, further k-points of its own for the field's response): 29 s on 16 vCPUs (Intel Xeon)."]}}